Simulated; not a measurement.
{"formula": "Rb2Tl2Te2Se", "space_group": "C2/m", "property": "band gap", "method": {"name": "HSE06, without phonons or spin–orbit coupling, but for the values that name the coupling", "program": "dft", "known_error": "In our tests HSE06 closed several narrow gaps, of up to 0.3 eV, and an optical one of 0.75 eV. A zero can also be false where the real crystal has a lower symmetry."}, "notes": ["The calculation keeps the crystal's symmetry, so it could miss a gap that needs orbitals or charges to order, or atoms to pair.", "The change that spin–orbit coupling makes to the gap is from HSE06 made self-consistent with it.", "A gap that the coupling opens usually lies between inverted bands."], "caution": "The crystal's structure or ground state is in some doubt; see the notes after the results.", "structure": {"cell": {"a": 15.952, "b": 4.659, "c": 8.974, "beta": 123.06}, "sites": [["Rb", "4i", 0.4573, 0, 0.2279], ["Tl", "4i", 0.1931, 0, 0.2898], ["Te", "4i", 0.1623, 0, 0.6126], ["Se", "2a", 0, 0, 0]], "relaxed_in": "r²SCAN+rVV10", "starting_structure": "a calculated one from the Alexandria database"}, "values": {"band_gap_eV": 0.0, "band_gap_with_spin_orbit_eV": 0.08}, "ground_state": {"method": "r²SCAN+rVV10", "program": "dft", "energy_above_hull_meV_per_atom": 50, "band_gap_eV": 0.0, "band_gap_with_spin_orbit_eV": 0.0, "magnetic_order": "none"}, "notes_on_the_results": {"notes": ["The bands touch, cross or nearly do, so any gap is under 0.05 eV.", "The band edges aren't followed once the gap has closed, so how far the bands overlap or have crossed is unknown.", "The remaining notes are on the crystal's structure and ground state.", "The ground state's bands, in r²SCAN+rVV10, touch or overlap only slightly, and that functional can close a real gap."]}, "run_times": {"this_property": ["HSE06 single point with band energies (7 atoms, 60 k-points, bands at 7 k-points): 21 s on 16 vCPUs (Intel Xeon).", "HSE06+SOC single point with band energies, 3 runs (7 atoms, 60 k-points): from 60 s (bands at 5 k-points) to 2.0 min (bands at 3 k-points) on 32 vCPUs, summing to 4.2 min.", "Together these used 2.4 vCPU-hours."]}}